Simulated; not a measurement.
{"formula": "PdIrVS4", "space_group": "Imma", "property": "a calculation that gave no result", "of": {"calculation": "magnetocrystalline anisotropy", "settings": {"functional": "r2SCAN", "self-consistent": false}}, "method": {"name": "magnetocrystalline anisotropy, for the crystal as relaxed in r²SCAN", "program": "dft"}, "notes": ["The remaining notes are on the crystal's structure and ground state.", "Without a U, r²SCAN can turn an insulating sulfide or selenide with moments into a metal, as r²SCAN did GaV₄S₈ in our tests, though most such metals had no gap in HSE06 either.", "r²SCAN can give a metal moments that are too large, or that the real one lacks, and can choose the wrong order."], "caution": "The crystal's structure or ground state is in some doubt; see the notes after the results.", "structure": {"cell": {"a": 7.04, "b": 7.375, "c": 9.456}, "sites": [["Pd", "4e", 0, 0.25, 0.6265], ["Ir", "4a", 0, 0, 0], ["V", "4c", 0.25, 0.25, 0.25], ["S", "8h", 0, 0.0274, 0.2508], ["S", "8i", 0.2139, 0.25, -0.005]], "relaxed_in": "r²SCAN", "starting_structure": "a calculated one from the Alexandria database"}, "ground_state": {"method": "r²SCAN", "program": "dft", "energy_above_hull_meV_per_atom": 95, "magnetic_order": "ferromagnetic", "kind_of_order_is_decided_in_this_method": false}, "notes_on_the_results": {"notes": ["The anisotropy is not settled, since the spins' response to spin–orbit coupling comes out unstable. An unstable response may be the method's fault, or the calculated collinear order may be no minimum.", "The remaining notes are on the crystal's structure and ground state.", "The magnetic order is undecided, since the lowest states are too close to rank with confidence."]}, "run_times": {"this_calculation": ["r²SCAN single point with force-theorem magnetic anisotropy, stopped by an error, 3 runs (14 atoms, 192 k-points, spin-polarised): 79 s to 2.8 min each on 16 vCPUs (Intel Xeon), summing to 5.9 min."]}}